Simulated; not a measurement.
{"formula": "Be", "space_group": "P6_3/mmc", "property": "the elastic constants, and the bulk, shear and Young's moduli", "method": {"name": "small strains, starting from the crystal as relaxed in MS2", "program": "VASP 6.6.1", "run_in": "MS2", "as_run": ["VASP strained the relaxed crystal, in MS2."], "in_general": "The cell is strained slightly along each independent direction, its atoms are relaxed, and the elastic constants are read from the stresses, in the ground state's own method and magnetic order. The moduli are Hill's means for a dense polycrystal at 0 K. They say how a perfect crystal gives at first, and nothing of when it yields or breaks. Our DFT code, VASP or ABINIT gives the forces and stresses, and our own scripts fit the constants to them. Outside our DFT code they also relax the atoms, and they correct VASP's stress for its cutoff."}, "notes": ["VASP strained the relaxed crystal, in MS2."], "structure": {"cell": {"a": 2.26, "c": 3.547}, "sites": [["Be", "2c", "1/3", "2/3", 0.25]], "relaxed_in": "MS2", "starting_structure": "a measured one from the Crystallography Open Database"}, "values": {"bulk_modulus_in_GPa": 127, "shear_modulus_in_GPa": 168, "Young's_modulus_in_GPa": 350}, "notes_on_the_results": {"notes": ["Elastic constants in GPa (atoms relaxed under strains of about 2%, x along a and y in the plane of a and b): C₁₁ = 328, C₁₂ = 22.4, C₁₃ = 16.1, C₃₃ = 378, C₄₄ = 182.", "A polycrystal, by Hill's mean: bulk modulus 127 GPa, shear modulus 168 GPa, Young's modulus 350 GPa, Poisson's ratio 0.04."]}, "run_times": {"this_calculation": ["The learned potential PET-OMat, finite-difference Hessian to precondition DFT's relaxation, 4 runs (2 atoms): 1 to 7 s each on 4 vCPUs (Intel Xeon), summing to 15 s.", "VASP, MS2 relaxation in a fixed cell for the elastic constants, 4 runs (2 atoms, 29,808 k-points): from 34 s (1 step) to 6.3 min (3 steps) on 16 vCPUs (AMD EPYC), summing to 13 min.", "Together these used 3.4 vCPU-hours."]}}